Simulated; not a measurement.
{"formula": "FeGa2TeO8", "space_group": "Cmmm", "property": "magnetic ground state among collinear orders", "method": {"name": "r²SCAN+U (U = 2.5 eV on Fe)", "program": "dft", "known_error": "On oxides and halides with a U in our tests, it told rightly whether a magnet has a net moment or is an antiferromagnet in 158 of 184, missed measured ordered moments by 0.3 μB on average, and gave an order to 10 of 11 that really have none. Its competing phases and elements may have used one too. Put on one zero, their energies agreed within 0.13 meV per atom in nine of ten, but about one magnetic run in fifty ended in another state."}, "notes": ["The moments are spins alone, and a site's is that within a sphere whose radius is about 0.4 of its atom's shortest bond.", "A label such as O1 counts that element's sites, in the structure's order.", "The values with spin–orbit coupling rest on a further run, with no atom moved and the spins started along c. All the others leave it out."], "caution": "Some of these results are doubtful; see the notes after them.", "structure": {"cell": {"a": 6.261, "b": 6.53, "c": 6.051}, "sites": [["Fe", "2a", 0, 0, 0], ["Ga", "4l", 0, 0.5, 0.2462], ["Te", "2d", 0, 0, 0.5], ["O", "4g", 0.301, 0, 0], ["O", "4h", 0.3046, 0, 0.5], ["O", "8n", 0, 0.1928, 0.2585]], "relaxed_in": "r²SCAN+U (U = 2.5 eV on Fe)", "starting_structure": "a calculated one from the Alexandria database"}, "values": {"magnetic_order": "antiferromagnetic", "kind_of_order_is_decided_in_this_method": false, "net_moment_μB_per_formula_unit": 0.0, "site_moments_μB": {"Fe": [3.55, -3.55], "O1": [0.05, -0.05], "O3": [0.06, -0.06]}, "with_spin_orbit": {"sizes_of_spin_moments_μB": {"Fe": 3.56}}, "without_it_on_the_same_k_points": {"sizes_of_spin_moments_μB": {"Fe": 3.56}}, "list_of_orders": [{"order": "the ground state's order (spins opposed in none of the Fe–Fe pairs at 4.53 Å, all at 6.04 Å and none at 6.26 Å)", "energy_meV_per_magnetic_atom": -2.9}, {"order": "spins opposed in all of the Fe–Fe pairs at 4.53 Å, all at 6.04 Å and none at 6.26 Å", "energy_meV_per_magnetic_atom": -2.8}, {"order": "spins opposed in all of the Fe–Fe pairs at 4.53 Å, none at 6.04 Å and none at 6.26 Å", "energy_meV_per_magnetic_atom": -1.4}, {"order": "spins opposed in half of the Fe–Fe pairs at 4.53 Å, all at 6.04 Å and none at 6.26 Å", "energy_meV_per_magnetic_atom": -0.8}, {"order": "parallel spins", "energy_meV_per_magnetic_atom": 0}]}, "ground_state": {"method": "r²SCAN+U", "program": "dft", "energy_above_hull_meV_per_atom": 83}, "notes_on_the_results": {"notes": ["By their coarse meshes of k-points, the list's energies can be several meV off.", "The magnetic order is undecided, since the lowest states are too close to rank with confidence. One of them has a net moment of 4.1 μB per formula unit, and the values are for another. Spins are parallel out to 4.52 Å, and opposed in all of the Fe–Fe pairs at 6.05 Å and in none at 6.26 Å. The spins form alternating (001) layers, 6.1 Å apart.", "This is the lowest state found from eight collinear starts. The list's distances and energies, per Fe, are from rougher runs with fewer k-points, on the structure relaxed from parallel spins. With the two compared states relaxed and with the full k-points, this state lies 3.4 meV per Fe below parallel spins. The list leaves out further states, from +31 up.", "The electrons with a U may settle in several states, and this is the lowest that a search found in this cell.", "The ground state's Fermi level lies about 1.2 eV below a gap of about 1.0 eV, with 2 holes between them for every 24 atoms.", "The crystal comes out as a metal with its U, which suits insulators: a U favours moments, and an order of charges or orbitals that would open a gap can be missed."]}}